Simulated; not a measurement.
{"pair": "Ag–Au", "atomic_numbers": [47, 79], "series": ["Short-range repulsion between Ag and another atom", "Short-range repulsion between Au and another atom"], "about": "The energy of two neutral atoms as they're pushed together, over that of the separate atoms in the same method. It sets how an ion scatters and slows in plasma etching, sputtering and implantation. Each value is that of the lowest electronic state found with the nuclei at rest. A real collision can be too fast to stay in that state, and can eject electrons, and in a solid the neighbours change the last few eV.", "method": "All-electron calculations in PySCF, spin-unrestricted, with scalar relativity (spin-free X2C), Gaussian nuclei, density fitting and no spin–orbit coupling. The basis is Dyall's uncontracted all-electron triple-zeta one, to which we added even-tempered diffuse functions, and d and f functions in its gaps. It has no counterpoise correction. Of the functionals, r²SCAN is the main one, and only ωB97M-V has a term for dispersion.", "search": "At each distance r²SCAN searched the spins and the numbers of filled σ, π, δ and φ orbitals, in the like double-zeta basis, with real orbitals and the symmetry C2v. It moved one electron at a time, tried the neighbouring distances' configurations and orbitals, and tried opposite spins on the two atoms. The other methods ranked up to twelve of its configurations within 2 eV of its lowest, in that basis. Its own lowest few and each of theirs were then run in the triple-zeta basis, where each method gives its lowest. They all start from r²SCAN's orbitals, so they can miss a state that it puts higher or lacks, as where Hartree–Fock would part the two spins further, or slide into another of the same symmetry. No solution's stability was tested, so one may be a saddle point, and too high. For each free atom, up to eight within 2 eV were run in every method. A d-block atom was also run from every high-spin filling of its s and d orbitals, and of their hybrids. Under about 100 eV, Hartree–Fock then made a like search of its own for the pair, and gives the lower of its two results. MP2 and CCSD(T) weren't run on that search's states.", "correlated_methods": "CCSD(T) is unrestricted MP2 in the triple-zeta basis, plus the difference between CCSD(T) and MP2 in the double-zeta one, without its highest empty orbitals. For the pair it's the lowest over the configurations that are lowest in r²SCAN, ωB97M-V or MP2. A run with an amplitude over 0.6 has broken down, and isn't counted, for the pair or for an atom. CCSD(T) also needs the same Hartree–Fock determinant in both bases. So under 100 eV it isn't given where a jump in the difference between their MP2 correlation energies suggests otherwise, as at about 0.2% of points. MP2 and CCSD(T) correlate the outer 22 of the 126 electrons, and are given only at distances where a gap still lies between those and the rest. In MP2 tests of four heavy pairs that freeze shallow shells, that raised the repulsion by up to 4% at 20 to 110 eV, and by up to 16% at a few eV.", "formulas": "ZBL, Kr–C and Molière aren't calculations of this pair. They're the general screened Coulomb formulas that simulators of sputtering and implantation use, with the last two on Firsov's screening length, as in SDTrimSP's manual (Mutzke et al., report IPP 2019-02).", "numerical_checks": "A sample of 89 pairs was searched again, about twice as widely. Atoms with open d shells are the hardest to search, and there is one such atom in 39 of those pairs, and two in 14. Of the sample's 1845 distances, the second search was over 0.05 eV lower at 5 (at worst by 0.08 eV, for Mg–La at 2.2 Å, or 4% of its energy of 2.11 eV), and the first at 4 (at worst by 0.12 eV, for Br–Zr at 2 Å, or 7.1% of its energy of -1.67 eV). At 24 test geometries of 12 pairs, a much finer grid, exact integrals on the same density, and dropping fewer nearly dependent functions each moved r²SCAN's repulsion by at most 0.004 eV, and at most 0.7%.", "lab_check": "This sort of pair hasn't been checked against measurements, which we have only for pairs of noble gases. Pairs of noble gases missed our check against 26 curves of 14 pairs, which were fitted to the scattering of fast beams between 1954 and 1974, and mostly come from one review (Leonas, Sov. Phys. Usp. 15, 266 (1973)). At the middles of those curves, from 0.4 to 78 eV, r²SCAN's closest approach is off by a mean 5.4% (the mark was 5%, the signed mean is +3.7% and the worst 13%), CCSD(T)'s by 5.4% and the ZBL formula's by 9.7%. In its changes between pairs, of a mean 0.61 Å, r²SCAN is off by 21% (the mark was a third), with the right sign in 219 of the 222 over 0.1 Å.", "free_atoms_in_r²SCAN": {"Ag": {"spin": 1, "highest_filled_level_eV": -4.94}, "Au": {"spin": 1, "highest_filled_level_eV": -6.33}}, "energies_eV": [{"distance_Å": 0.4, "r²SCAN": 8233.4, "LDA": 8211.7, "PBE0": 8228.0, "ωB97M-V": 8232.8, "Hartree–Fock": 8243.2, "ZBL": 8983.0, "Kr–C": 7829.9, "Molière": 9478.9}, {"distance_Å": 0.45, "r²SCAN": 5726.0, "LDA": 5709.1, "PBE0": 5722.6, "ωB97M-V": 5726.3, "Hartree–Fock": 5733.2, "ZBL": 6329.6, "Kr–C": 5447.5, "Molière": 6851.9}, {"distance_Å": 0.5, "r²SCAN": 4106.4, "LDA": 4092.7, "PBE0": 4103.7, "ωB97M-V": 4106.6, "Hartree–Fock": 4112.1, "ZBL": 4562.5, "Kr–C": 3876.2, "Molière": 5027.6}, {"distance_Å": 0.6, "r²SCAN": 2264.3, "LDA": 2253.6, "PBE0": 2262.4, "ωB97M-V": 2264.5, "Hartree–Fock": 2270.0, "ZBL": 2499.0, "Kr–C": 2069.7, "Molière": 2794.8}, {"distance_Å": 0.7, "r²SCAN": 1301.4, "LDA": 1293.1, "PBE0": 1300.1, "ωB97M-V": 1301.8, "Hartree–Fock": 1306.7, "ZBL": 1443.1, "Kr–C": 1165.3, "Molière": 1600.9}, {"distance_Å": 0.8, "r²SCAN": 763.8, "LDA": 757.7, "PBE0": 763.0, "ωB97M-V": 764.2, "Hartree–Fock": 767.6, "ZBL": 866.9, "Kr–C": 681.3, "Molière": 936.7}, {"distance_Å": 0.9, "r²SCAN": 464.8, "LDA": 460.1, "PBE0": 464.3, "ωB97M-V": 465.2, "Hartree–Fock": 467.7, "MP2": 466.9, "CCSD(T)": 467.1, "ZBL": 537.6, "Kr–C": 409.2, "Molière": 556.8}, {"distance_Å": 1.0, "r²SCAN": 294.6, "LDA": 291.1, "PBE0": 294.7, "ωB97M-V": 295.4, "Hartree–Fock": 297.9, "MP2": 296.6, "CCSD(T)": 296.9, "ZBL": 342.4, "Kr–C": 250.6, "Molière": 335.2}, {"distance_Å": 1.1, "r²SCAN": 189.9, "LDA": 187.2, "PBE0": 190.3, "ωB97M-V": 191.1, "Hartree–Fock": 193.4, "MP2": 191.3, "CCSD(T)": 192.0, "ZBL": 223.2, "Kr–C": 155.7, "Molière": 203.8}, {"distance_Å": 1.2, "r²SCAN": 123.6, "LDA": 121.1, "PBE0": 124.1, "ωB97M-V": 124.8, "Hartree–Fock": 127.1, "MP2": 124.6, "CCSD(T)": 125.4, "ZBL": 148.7, "Kr–C": 97.88, "Molière": 124.9}, {"distance_Å": 1.3, "r²SCAN": 79.98, "LDA": 77.66, "PBE0": 80.7, "ωB97M-V": 81.32, "Hartree–Fock": 84.35, "MP2": 80.61, "CCSD(T)": 81.48, "ZBL": 100.9, "Kr–C": 62.06, "Molière": 77.13}, {"distance_Å": 1.4, "r²SCAN": 51.54, "LDA": 49.53, "PBE0": 52.36, "ωB97M-V": 52.95, "Hartree–Fock": 56.45, "MP2": 51.78, "CCSD(T)": 52.85, "ZBL": 69.71, "Kr–C": 39.62, "Molière": 47.9}, {"distance_Å": 1.5, "r²SCAN": 32.82, "LDA": 31.08, "PBE0": 33.62, "ωB97M-V": 34.16, "Hartree–Fock": 37.35, "MP2": 32.68, "CCSD(T)": 33.83, "ZBL": 48.91, "Kr–C": 25.45, "Molière": 29.9}, {"distance_Å": 1.6, "r²SCAN": 20.38, "LDA": 18.89, "PBE0": 21.1, "ωB97M-V": 21.54, "Hartree–Fock": 24.37, "MP2": 20.19, "CCSD(T)": 21.15, "ZBL": 34.8, "Kr–C": 16.42, "Molière": 18.75}, {"distance_Å": 1.8, "r²SCAN": 6.656, "LDA": 5.532, "PBE0": 7.22, "ωB97M-V": 7.466, "Hartree–Fock": 9.657, "MP2": 6.388, "CCSD(T)": 7.105, "ZBL": 18.26, "Kr–C": 6.921, "Molière": 7.455}, {"distance_Å": 2.0, "r²SCAN": 0.806, "LDA": -0.064, "PBE0": 1.268, "ωB97M-V": 1.381, "Hartree–Fock": 3.22, "MP2": 0.556, "CCSD(T)": 1.101, "ZBL": 9.957, "Kr–C": 2.955, "Molière": 3.001}, {"distance_Å": 2.2, "r²SCAN": -1.482, "LDA": -2.178, "PBE0": -1.101, "ωB97M-V": -1.069, "Hartree–Fock": 0.521, "MP2": -1.673, "CCSD(T)": -1.269, "ZBL": 5.587, "Kr–C": 1.275, "Molière": 1.221}, {"distance_Å": 2.4, "r²SCAN": -2.191, "LDA": -2.765, "PBE0": -1.878, "ωB97M-V": -1.89, "Hartree–Fock": -0.501, "MP2": -2.314, "CCSD(T)": -2.025, "ZBL": 3.203, "Kr–C": 0.554, "Molière": 0.5}], "closest_approach": {"about": "The turning point of a head-on collision with that energy in the centre-of-mass frame, by interpolating each method's energies.", "values": [{"energy_eV": 1, "distance_Å": {"r²SCAN": 1.989, "LDA": 1.944, "PBE0": 2.016, "ωB97M-V": 2.022, "Hartree–Fock": 2.148, "MP2": 1.975, "CCSD(T)": 2.006, "ZBL": 2.836, "Kr–C": 2.258, "Molière": 2.245}, "formulas'_errors_in_%_of_r²SCAN's_distance": {"ZBL": 42.6, "Kr–C": 13.5, "Molière": 12.8}, "of_the_methods_but_Hartree–Fock": {"spread_in_%_of_r²SCAN's_distance": 3.9, "against_ZBL": "all stop the atoms closer together"}}, {"energy_eV": 3, "distance_Å": {"r²SCAN": 1.902, "LDA": 1.869, "PBE0": 1.921, "ωB97M-V": 1.927, "Hartree–Fock": 2.011, "MP2": 1.893, "CCSD(T)": 1.915, "ZBL": 2.424, "Kr–C": 1.996, "Molière": 2.0}, "formulas'_errors_in_%_of_r²SCAN's_distance": {"ZBL": 27.4, "Kr–C": 4.9, "Molière": 5.1}, "of_the_methods_but_Hartree–Fock": {"spread_in_%_of_r²SCAN's_distance": 3.0, "against_ZBL": "all stop the atoms closer together"}}, {"energy_eV": 10, "distance_Å": {"r²SCAN": 1.733, "LDA": 1.712, "PBE0": 1.744, "ωB97M-V": 1.749, "Hartree–Fock": 1.793, "MP2": 1.729, "CCSD(T)": 1.742, "ZBL": 1.999, "Kr–C": 1.714, "Molière": 1.736}, "formulas'_errors_in_%_of_r²SCAN's_distance": {"ZBL": 15.3, "Kr–C": -1.1, "Molière": 0.2}, "of_the_methods_but_Hartree–Fock": {"spread_in_%_of_r²SCAN's_distance": 2.1, "against_ZBL": "all stop the atoms closer together"}}, {"energy_eV": 30, "distance_Å": {"r²SCAN": 1.519, "LDA": 1.507, "PBE0": 1.525, "ωB97M-V": 1.529, "Hartree–Fock": 1.552, "MP2": 1.518, "CCSD(T)": 1.526, "ZBL": 1.645, "Kr–C": 1.463, "Molière": 1.499}, "formulas'_errors_in_%_of_r²SCAN's_distance": {"ZBL": 8.3, "Kr–C": -3.7, "Molière": -1.3}, "of_the_methods_but_Hartree–Fock": {"spread_in_%_of_r²SCAN's_distance": 1.4, "against_ZBL": "all stop the atoms closer together"}}, {"energy_eV": 100, "distance_Å": {"r²SCAN": 1.249, "LDA": 1.243, "PBE0": 1.25, "ωB97M-V": 1.252, "Hartree–Fock": 1.258, "MP2": 1.251, "CCSD(T)": 1.253, "ZBL": 1.302, "Kr–C": 1.195, "Molière": 1.246}, "formulas'_errors_in_%_of_r²SCAN's_distance": {"ZBL": 4.3, "Kr–C": -4.3, "Molière": -0.2}, "of_the_methods_but_Hartree–Fock": {"spread_in_%_of_r²SCAN's_distance": 0.7, "against_ZBL": "all stop the atoms closer together"}}, {"energy_eV": 300, "distance_Å": {"r²SCAN": 0.996, "LDA": 0.993, "PBE0": 0.996, "ωB97M-V": 0.997, "Hartree–Fock": 0.998, "MP2": 0.997, "CCSD(T)": 0.998, "ZBL": 1.03, "Kr–C": 0.963, "Molière": 1.022}, "formulas'_errors_in_%_of_r²SCAN's_distance": {"ZBL": 3.5, "Kr–C": -3.3, "Molière": 2.6}, "of_the_methods_but_Hartree–Fock": {"spread_in_%_of_r²SCAN's_distance": 0.4, "against_ZBL": "all stop the atoms closer together"}}, {"energy_eV": 1000, "distance_Å": {"r²SCAN": 0.749, "LDA": 0.747, "PBE0": 0.749, "ωB97M-V": 0.749, "Hartree–Fock": 0.75, "ZBL": 0.771, "Kr–C": 0.728, "Molière": 0.788}, "formulas'_errors_in_%_of_r²SCAN's_distance": {"ZBL": 3.0, "Kr–C": -2.8, "Molière": 5.2}, "of_the_methods_but_Hartree–Fock": {"spread_in_%_of_r²SCAN's_distance": 0.2, "against_ZBL": "all stop the atoms closer together"}}, {"energy_eV": 3000, "distance_Å": {"r²SCAN": 0.551, "LDA": 0.551, "PBE0": 0.551, "ωB97M-V": 0.551, "Hartree–Fock": 0.552, "ZBL": 0.569, "Kr–C": 0.54, "Molière": 0.588}, "formulas'_errors_in_%_of_r²SCAN's_distance": {"ZBL": 3.1, "Kr–C": -2.1, "Molière": 6.6}, "of_the_methods_but_Hartree–Fock": {"spread_in_%_of_r²SCAN's_distance": 0.1, "against_ZBL": "all stop the atoms closer together"}}]}, "momentum_transfer_cross_section": {"about": "The classical scattering integral of 1 − cos θ over the impact area, at that energy in the centre-of-mass frame, by our own quadrature. A calculated curve counts only where it's positive, so the pair's attraction is left out. The nuclear stopping is the energy that the moving atom loses to one at rest, integrated over the impact area, and so is that area times half its loss in a head-on collision. It's for the elements' mean masses, and leaves out electronic stopping.", "values": [{"energy_eV": 100, "area_Å²": {"r²SCAN": 5.58, "LDA": 5.53, "PBE0": 5.6, "ωB97M-V": 5.62, "Hartree–Fock": 5.71, "MP2": 5.6, "CCSD(T)": 5.62, "ZBL": 6.11, "Kr–C": 5.06, "Molière": 5.43}, "formulas'_errors_in_%_of_r²SCAN's_area": {"ZBL": 9.5, "Kr–C": -9.3, "Molière": -2.7}, "nuclear_stopping": {"Ag on Au": {"energy_in_the_laboratory_eV": 155, "eV_Å²": {"r²SCAN": 395.0, "ZBL": 433.0}}, "Au on Ag": {"energy_in_the_laboratory_eV": 283, "eV_Å²": {"r²SCAN": 721.0, "ZBL": 790.0}}}}, {"energy_eV": 300, "area_Å²": {"r²SCAN": 3.66, "LDA": 3.64, "PBE0": 3.66, "ωB97M-V": 3.67, "Hartree–Fock": 3.68, "MP2": 3.67, "CCSD(T)": 3.68, "ZBL": 3.89, "Kr–C": 3.37, "Molière": 3.74}, "formulas'_errors_in_%_of_r²SCAN's_area": {"ZBL": 6.3, "Kr–C": -8.0, "Molière": 2.2}, "nuclear_stopping": {"Ag on Au": {"energy_in_the_laboratory_eV": 464, "eV_Å²": {"r²SCAN": 777.0, "ZBL": 826.0}}, "Au on Ag": {"energy_in_the_laboratory_eV": 848, "eV_Å²": {"r²SCAN": 1420.0, "ZBL": 1510.0}}}}, {"energy_eV": 1000, "area_Å²": {"r²SCAN": 2.11, "LDA": 2.1, "PBE0": 2.11, "ωB97M-V": 2.11, "Hartree–Fock": 2.11, "ZBL": 2.24, "Kr–C": 1.99, "Molière": 2.3}, "formulas'_errors_in_%_of_r²SCAN's_area": {"ZBL": 6.2, "Kr–C": -5.7, "Molière": 9.1}, "nuclear_stopping": {"Ag on Au": {"energy_in_the_laboratory_eV": 1548, "eV_Å²": {"r²SCAN": 1490.0, "ZBL": 1590.0}}, "Au on Ag": {"energy_in_the_laboratory_eV": 2826, "eV_Å²": {"r²SCAN": 2730.0, "ZBL": 2900.0}}}}, {"energy_eV": 3000, "area_Å²": {"r²SCAN": 1.19, "LDA": 1.19, "PBE0": 1.19, "ωB97M-V": 1.19, "Hartree–Fock": 1.19, "ZBL": 1.26, "Kr–C": 1.13, "Molière": 1.34}, "formulas'_errors_in_%_of_r²SCAN's_area": {"ZBL": 5.7, "Kr–C": -5.1, "Molière": 12.5}, "nuclear_stopping": {"Ag on Au": {"energy_in_the_laboratory_eV": 4643, "eV_Å²": {"r²SCAN": 2530.0, "ZBL": 2680.0}}, "Au on Ag": {"energy_in_the_laboratory_eV": 8478, "eV_Å²": {"r²SCAN": 4630.0, "ZBL": 4890.0}}}}]}, "electronic_states": {"about": "In r²SCAN. The screening is the energy as a share of the bare nuclei's repulsion. The spin is the excess of electrons with one spin over those with the other, or 2S. Where S² is well over S(S + 1), the determinant mixes several spin states, and its spin needn't be the true ground state's. Other methods' spins are given where their lowest configuration's differs. A dipole is positive if the second atom's end is. The next configuration's energy is over the lowest's, and is given only where one that was run lies within 1 eV. It has to differ in its numbers of σ, π, δ or φ electrons, or of doubly filled orbitals.", "values": [{"distance_Å": 0.4, "screening": 0.0616, "electrons": "43 σ, 51 π, 24 δ, 8 φ", "spin": 2, "S²": 2.01, "highest_filled_level_eV": -4.33, "dipole_D": 0.72, "next_configuration_eV": 0.05, "starts_tried": 17}, {"distance_Å": 0.45, "screening": 0.0482, "electrons": "44 σ, 52 π, 24 δ, 6 φ", "spin": 2, "S²": 2.04, "highest_filled_level_eV": -5.08, "dipole_D": -0.83, "next_configuration_eV": 0.14, "starts_tried": 20}, {"distance_Å": 0.5, "screening": 0.0384, "electrons": "45 σ, 52 π, 24 δ, 5 φ", "spin": 2, "S²": 2.01, "highest_filled_level_eV": -6.14, "dipole_D": -1.38, "next_configuration_eV": 0.12, "starts_tried": 19}, {"distance_Å": 0.6, "screening": 0.0254, "electrons": "46 σ, 52 π, 24 δ, 4 φ", "spin": 0, "S²": 0.0, "highest_filled_level_eV": -5.92, "dipole_D": 1.49, "starts_tried": 8}, {"distance_Å": 0.7, "screening": 0.017, "electrons": "46 σ, 52 π, 24 δ, 4 φ", "spin": 0, "S²": 0.0, "highest_filled_level_eV": -6.18, "dipole_D": 0.76, "starts_tried": 6}, {"distance_Å": 0.8, "screening": 0.0114, "electrons": "46 σ, 52 π, 24 δ, 4 φ", "spin": 0, "S²": 0.0, "highest_filled_level_eV": -6.38, "dipole_D": 0.91, "starts_tried": 6}, {"distance_Å": 0.9, "screening": 0.00782, "electrons": "46 σ, 52 π, 24 δ, 4 φ", "spin": 0, "S²": 0.0, "highest_filled_level_eV": -6.65, "dipole_D": 1.49, "starts_tried": 10}, {"distance_Å": 1.0, "screening": 0.00551, "electrons": "45 σ, 53 π, 24 δ, 4 φ", "spin": 2, "S²": 2.44, "highest_filled_level_eV": -5.68, "dipole_D": 0.5, "next_configuration_eV": 0.04, "starts_tried": 19}, {"distance_Å": 1.1, "screening": 0.00391, "electrons": "45 σ, 53 π, 24 δ, 4 φ", "spin": 4, "S²": 6.01, "highest_filled_level_eV": -4.98, "dipole_D": 0.07, "next_configuration_eV": 0.04, "starts_tried": 18}, {"distance_Å": 1.2, "screening": 0.00277, "electrons": "45 σ, 53 π, 24 δ, 4 φ", "spin": 2, "S²": 2.32, "highest_filled_level_eV": -4.85, "dipole_D": 0.16, "spin_in_other_methods": {"LDA": 0, "Hartree–Fock": 4, "MP2": 0, "CCSD(T)": 0}, "next_configuration_eV": 0.18, "starts_tried": 15}, {"distance_Å": 1.3, "screening": 0.00194, "electrons": "46 σ, 52 π, 24 δ, 4 φ", "spin": 0, "S²": 0.0, "highest_filled_level_eV": -4.61, "dipole_D": 1.61, "spin_in_other_methods": {"Hartree–Fock": 2}, "next_configuration_eV": 0.57, "starts_tried": 12}, {"distance_Å": 1.4, "screening": 0.00135, "electrons": "46 σ, 52 π, 24 δ, 4 φ", "spin": 0, "S²": 0.0, "highest_filled_level_eV": -4.54, "dipole_D": 1.13, "starts_tried": 13}, {"distance_Å": 1.5, "screening": 0.000921, "electrons": "46 σ, 52 π, 24 δ, 4 φ", "spin": 0, "S²": 0.0, "highest_filled_level_eV": -4.53, "dipole_D": 0.45, "starts_tried": 13}, {"distance_Å": 1.6, "screening": 0.00061, "electrons": "46 σ, 52 π, 24 δ, 4 φ", "spin": 0, "S²": 0.0, "highest_filled_level_eV": -4.64, "dipole_D": -0.24, "starts_tried": 13}, {"distance_Å": 1.8, "screening": 0.000224, "electrons": "46 σ, 52 π, 24 δ, 4 φ", "spin": 0, "S²": 0.0, "highest_filled_level_eV": -5.1, "dipole_D": -1.19, "starts_tried": 10}, {"distance_Å": 2.0, "screening": 3.02e-05, "electrons": "46 σ, 52 π, 24 δ, 4 φ", "spin": 0, "S²": 0.0, "highest_filled_level_eV": -5.62, "dipole_D": -1.71, "starts_tried": 12}, {"distance_Å": 2.2, "screening": -6.1e-05, "electrons": "46 σ, 52 π, 24 δ, 4 φ", "spin": 0, "S²": 0.0, "highest_filled_level_eV": -5.97, "dipole_D": -2.09, "starts_tried": 12}, {"distance_Å": 2.4, "screening": -9.84e-05, "electrons": "46 σ, 52 π, 24 δ, 4 φ", "spin": 0, "S²": 0.0, "highest_filled_level_eV": -5.9, "dipole_D": -2.43, "starts_tried": 12}]}, "convergence_with_the_basis": [{"distance_Å": 0.6, "r²SCAN_eV": {"double_zeta": 2290.4, "triple_zeta": 2264.3, "quadruple_zeta": 2255.4}, "triple_over_quadruple_in_%": 0.4}, {"distance_Å": 1.0, "r²SCAN_eV": {"double_zeta": 301.0, "triple_zeta": 294.6, "quadruple_zeta": 292.4}, "triple_over_quadruple_in_%": 0.8}, {"distance_Å": 1.5, "r²SCAN_eV": {"double_zeta": 33.56, "triple_zeta": 32.82, "quadruple_zeta": 32.69}, "triple_over_quadruple_in_%": 0.4}, {"distance_Å": 1.8, "r²SCAN_eV": {"double_zeta": 6.844, "triple_zeta": 6.656, "quadruple_zeta": 6.629}, "triple_over_quadruple_in_%": 0.4}], "against_VASP": {"about": "How close VASP's PAW files can come. These are other runs than those above: r²SCAN without spin and with Fermi smearing of 0.3 eV, for the pair and its atoms, so that both codes treat spin and occupations alike. The values are free energies. VASP had its PBE-made files, a cubic box of 11 Å and the stated cutoff. Its error is against PySCF with all electrons, and includes those of its frozen cores, its overlapping spheres, its cutoff and its box, and that of PySCF's basis. The box's reached 3.5% in tests with Cs, at 3 eV. VASP's error is given as a percentage only where the all-electron repulsion is over 3 eV. A null is a run that didn't converge or finish, as VASP's may not where its spheres overlap far.", "values": [{"distance_Å": 1.1, "all_electrons_eV": 190.1, "VASP_eV": {"Ag and Au at 400 eV": 72.64, "Ag_pv and Au at 400 eV": 118.7, "Ag_sv_GW and Au_sv_GW at 900 eV": 205.7}, "error_in_%": {"Ag and Au at 400 eV": -61.8, "Ag_pv and Au at 400 eV": -37.6, "Ag_sv_GW and Au_sv_GW at 900 eV": 8.2}}, {"distance_Å": 1.2, "all_electrons_eV": 123.3, "VASP_eV": {"Ag and Au at 400 eV": 51.17, "Ag_pv and Au at 400 eV": 80.07, "Ag_sv_GW and Au_sv_GW at 900 eV": 132.8}, "error_in_%": {"Ag and Au at 400 eV": -58.5, "Ag_pv and Au at 400 eV": -35.1, "Ag_sv_GW and Au_sv_GW at 900 eV": 7.7}}, {"distance_Å": 1.3, "all_electrons_eV": 79.95, "VASP_eV": {"Ag and Au at 400 eV": 37.83, "Ag_pv and Au at 400 eV": 55.69, "Ag_sv_GW and Au_sv_GW at 900 eV": 85.6}, "error_in_%": {"Ag and Au at 400 eV": -52.7, "Ag_pv and Au at 400 eV": -30.3, "Ag_sv_GW and Au_sv_GW at 900 eV": 7.1}}, {"distance_Å": 1.4, "all_electrons_eV": 51.63, "VASP_eV": {"Ag and Au at 400 eV": 28.46, "Ag_pv and Au at 400 eV": 39.29, "Ag_sv_GW and Au_sv_GW at 900 eV": 54.61}, "error_in_%": {"Ag and Au at 400 eV": -44.9, "Ag_pv and Au at 400 eV": -23.9, "Ag_sv_GW and Au_sv_GW at 900 eV": 5.8}}, {"distance_Å": 1.5, "all_electrons_eV": 32.93, "VASP_eV": {"Ag and Au at 400 eV": 21.05, "Ag_pv and Au at 400 eV": 27.4, "Ag_sv_GW and Au_sv_GW at 900 eV": 34.3}, "error_in_%": {"Ag and Au at 400 eV": -36.1, "Ag_pv and Au at 400 eV": -16.8, "Ag_sv_GW and Au_sv_GW at 900 eV": 4.2}}, {"distance_Å": 1.6, "all_electrons_eV": 20.5, "VASP_eV": {"Ag and Au at 400 eV": 14.87, "Ag_pv and Au at 400 eV": 18.41, "Ag_sv_GW and Au_sv_GW at 900 eV": 21.08}, "error_in_%": {"Ag and Au at 400 eV": -27.5, "Ag_pv and Au at 400 eV": -10.2, "Ag_sv_GW and Au_sv_GW at 900 eV": 2.8}}, {"distance_Å": 1.8, "all_electrons_eV": 6.783, "VASP_eV": {"Ag and Au at 400 eV": 5.827, "Ag_pv and Au at 400 eV": 6.721, "Ag_sv_GW and Au_sv_GW at 900 eV": 6.887}, "error_in_%": {"Ag and Au at 400 eV": -14.1, "Ag_pv and Au at 400 eV": -0.9, "Ag_sv_GW and Au_sv_GW at 900 eV": 1.5}}, {"distance_Å": 2.0, "all_electrons_eV": 0.941, "VASP_eV": {"Ag and Au at 400 eV": 0.858, "Ag_pv and Au at 400 eV": 1.01, "Ag_sv_GW and Au_sv_GW at 900 eV": 0.962}}, {"distance_Å": 2.2, "all_electrons_eV": -1.346, "VASP_eV": {"Ag and Au at 400 eV": -1.332, "Ag_pv and Au at 400 eV": -1.308, "Ag_sv_GW and Au_sv_GW at 900 eV": -1.335}}, {"distance_Å": 2.4, "all_electrons_eV": -2.061, "VASP_eV": {"Ag and Au at 400 eV": -2.041, "Ag_pv and Au at 400 eV": -2.034, "Ag_sv_GW and Au_sv_GW at 900 eV": -2.048}}]}, "run_times": ["a free atom's levels in PySCF, in r²SCAN and then Hartree–Fock, to choose its frozen core, 2 runs (1 atoms): 4 to 28 s each on 16 vCPUs (AMD EPYC).", "all-electron runs of a free atom in PySCF: a search of its configurations in r²SCAN, and then LDA, PBE0, ωB97M-V, Hartree–Fock, MP2 and CCSD(T), 2 runs (1 atoms): 29 to 216 s each on 16 vCPUs (AMD EPYC).", "all-electron runs of the pair at each distance in PySCF: a search of its configurations in r²SCAN, and then LDA, PBE0, ωB97M-V, Hartree–Fock, MP2 and CCSD(T) (2 atoms): 5,642 s on 32 vCPUs (AMD EPYC).", "a search of the pair's configurations, in all-electron Hartree–Fock in PySCF (2 atoms): 2,677 s on 32 vCPUs (AMD EPYC).", "all-electron runs of a free atom in PySCF, from each high-spin filling of its s and d orbitals: r²SCAN, LDA, PBE0, ωB97M-V, Hartree–Fock, MP2 and CCSD(T), 2 runs (1 atoms): 32 to 109 s each on 16 vCPUs (AMD EPYC, Intel Xeon).", "all-electron r²SCAN single points without spin in PySCF, of the pair and its atoms (2 atoms): 304 s on 16 vCPUs (AMD EPYC)."]}